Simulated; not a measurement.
{"formula": "K2PdAt4", "space_group": "P4/mmm", "property": "spin–orbit splittings at the band edges", "method": {"name": "r²SCAN with spin–orbit coupling", "program": "dft", "known_error": "In our tests on 11 semiconductors with no atom heavier than tellurium, r²SCAN's split-off energies were typically 5% under the measured ones (in Carrier and Wei, arXiv:cond-mat/0403409), while its gaps are usually too narrow, and its spin splittings have had only one test against measurement (Sakano et al., arXiv:1205.3005)."}, "notes": ["The bands, and so the gap, were made self-consistent with spin–orbit coupling, with no atom moved.", "The crystal has an inversion, which with time reversal keeps every level twofold, so no band's spins are split.", "Coordinates of k are in the reciprocal axes of the conventional cell.", "The remaining notes are on the crystal's structure and ground state.", "Nearly all the compounds of At from which the hull is built are copies of like elements' compounds, so a missing competing phase is likelier than usual.", "Spin–orbit coupling, left out unless a result names it, is strong in At. In our r²SCAN tests it raised four astatides' formation energies by 0.2 eV per At atom, lowered KAtF₄'s by as much, and narrowed the astatides' gaps by up to 0.9 eV.", "The ground state's two gaps alone don't show whether spin–orbit coupling has inverted the bands.", "With spin–orbit coupling a gap in r²SCAN+rVV10 is usually too narrow, unless the bands are inverted, so it needn't be nearer the real one than the gap without."], "caution": "Some of these results are doubtful; see the notes after them.", "values": {"r²SCAN_gap_without_the_coupling_eV": 0.42, "r²SCAN_gap_with_the_coupling_eV": 0.2, "valence_top_at": "Γ", "conduction_bottom_at": "near k = (0.5, 0.5, 0.1)", "valence_spin_splitting_meV": 0, "valence_spin_splitting_coefficient_α_eV_Å": 0, "conduction_spin_splitting_meV": 0, "conduction_spin_splitting_coefficient_α_eV_Å": 0}, "structure": {"cell": {"a": 8.126, "c": 4.624}, "sites": [["K", "2e", 0, 0.5, 0.5], ["Pd", "1a", 0, 0, 0], ["At", "4j", 0.2375, 0.2375, 0]], "relaxed_in": "r²SCAN+rVV10", "starting_structure": "a guess, made by putting other elements into another crystal's structure, with its cell estimated from like compounds, by learned potentials and a fit to DFT's volumes"}, "ground_state": {"method": "r²SCAN+rVV10", "program": "dft", "energy_above_hull_meV_per_atom": 60, "magnetic_order": "none"}, "notes_on_the_results": {"notes": ["In so narrow a gap the coupling may have inverted the bands, which this calculation doesn't check.", "Without the coupling, neither edge is a threefold level that lies clear of the other bands, so no split-off energy is given.", "The remaining notes are on the crystal's structure and ground state.", "In r²SCAN+rVV10, a gap as narrow as this crystal's is often half the real one, or less."]}, "run_times": {"this_property": ["r²SCAN single point, 2 runs (7 atoms): 9 s (45 k-points) and 20 s (128 k-points) on 4 vCPUs (Intel Xeon).", "r²SCAN single point with band energies, 2 runs (7 atoms, 72 k-points): 22 s (bands at 21 k-points) and 32 s (bands at 54 k-points) on 4 vCPUs (Intel Xeon).", "r²SCAN+SOC single point with band energies (7 atoms, 48 k-points, with a search for the band edges over many further k-points): 1.7 min on 16 vCPUs (AMD EPYC).", "Together these used 33 vCPU-minutes."]}}